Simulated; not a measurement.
{"formula": "KCo(CO3)(PO4)", "space_group": "P-1", "property": "refractive index and optical absorption", "method": {"name": "r²SCAN+U by independent particles, moved to HSE06's gap, without excitons, local fields, phonons or spin–orbit coupling", "program": "dft", "known_error": "We have no test on magnets, and in our tests on 54 other crystals with direct gaps over 1.2 eV, it missed the refractive index measured below the gap by 3% on average."}, "notes": ["In a magnet one shift for all transitions is crude, and those within an ion's own shell, which colour many such crystals, are missing.", "The onsets share the error of HSE06's gap. In our tests on 44 magnetic insulators of 3d metals, HSE06 missed the measured gap, mostly an edge of absorption, by 0.7 eV on average, and was usually too wide.", "Coordinates of k are in the reciprocal axes of the conventional cell.", "The remaining notes are on the crystal's structure and ground state.", "In our tests on oxides, the gap in r²SCAN with a U missed measured ones by 0.5 eV on average, and was about as often too wide as too narrow.", "r²SCAN+U can choose the wrong magnetic order, or give one to a crystal that really has none.", "With a U, an order of the d orbitals can distort a crystal far more than it really does."], "caution": "The crystal's structure or ground state is in some doubt; see the notes after the results.", "structure": {"cell": {"a": 4.833, "b": 5.934, "c": 9.511, "alpha": 86.27, "beta": 80.69, "gamma": 86.59}, "sites": [["K", "2i", 0.1108, 0.2762, 0.3238], ["Co", "2i", 0.2695, 0.256, 0.8464], ["C", "2i", 0.4651, 0.2388, 0.6073], ["P", "2i", 0.3057, 0.7425, 0.9398], ["O", "2i", 0.1051, 0.6754, 0.0743], ["O", "2i", 0.1986, 0.2835, 0.654], ["O", "2i", 0.1996, 0.9498, 0.8537], ["O", "2i", 0.3362, 0.5605, 0.8258], ["O", "2i", 0.3997, 0.226, 0.0261], ["O", "2i", 0.4027, 0.805, 0.2824], ["O", "2i", 0.4245, 0.7617, 0.5177]], "relaxed_in": "r²SCAN+U (U = 2.3 eV on Co)", "starting_structure": "a calculated one from the Materials Project"}, "values": {"refractive_index_at_long_wavelengths": 2.02, "electronic_permittivity": 4.07, "refractive_index_at_589_nm": 2.23, "refractive_index_at_589_nm_by_polarisation": {"at 20° from a": 2.0, "at 34° from b": 2.29, "at 41° from c": 2.38}, "birefringence_at_long_wavelengths": 0.276, "birefringence_at_589_nm": 0.383, "abbe_number": null, "onset_of_direct_absorption_at_1_per_μm_eV": 2.55, "onset_above_band_gap_eV": 0.09, "onset_of_direct_absorption_at_10_per_μm_eV": 2.69, "direct_absorption_at_589_nm_per_μm": 0, "efficiency_of_an_ideal_solar_cell_0.5_μm_thick_by_direct_absorption_percent": 11.0}, "ground_state": {"method": "r²SCAN+U", "program": "dft", "energy_above_hull_meV_per_atom": 55, "magnetic_order": "ferromagnetic", "kind_of_order_is_decided_in_this_method": false}, "notes_on_the_results": {"notes": ["Every transition is moved up by 1.08 eV, which makes the least direct gap 2.55 eV, as in HSE06. The band gap in HSE06 is 2.46 eV, and without a phonon or the flip of a spin nothing is absorbed between the two.", "The transition across r²SCAN+U's least direct gap, at the zone-boundary point k = (0.5, 0, 0), is weak: its Kane energy 2|p|²/m is 0.49 eV, as a mean over polarisations. That is summed over the 2 transitions within about 0.03 eV of the lowest. The first transition at that point whose mean Kane energy is 1 eV or more lies 2.18 eV higher.", "Some polarisation reaches 1 per μm at 2.55 eV, and at 2.83 eV all of them do, a spread of 0.28 eV. The first polarisation lies at 14° from b and the last at 24° from c, 82° apart.", "Up to 10 eV, the mean ε₂, smoothed by 0.1 eV, has peaks of 5.7 at 3.3 eV and 2.4 at 9.0 eV.", "The mean index rises by 0.4286 from 656 to 486 nm, for an Abbe number of 2.9, which doesn't count, since the crystal absorbs at or near those wavelengths.", "Sunlight (AM1.5G) offers 6.7 mA/cm² above the band gap of 2.46 eV, of which a film 500 nm thick on a mirror, with no reflection at its front, absorbs 5.6 by direct transitions. With only the radiative loss of a perfect absorber with that gap, a film's efficiency would be 11.0%.", "The remaining notes are on the crystal's structure and ground state.", "The crystal's relaxation began in space group P2_1 with 22 atoms in the primitive cell, and didn't keep that symmetry.", "The magnetic order is undecided, since the lowest states are too close to rank with confidence.", "The gap depends on the order: in r²SCAN+U and on the same k-points, another state, with opposed spins and no net moment, has a gap that is 0.36 eV wider."]}, "run_times": {"this_property": ["HSE06 single point with band energies (22 atoms, 30 k-points, bands at 10 k-points, spin-polarised): 2.5 min on 16 vCPUs (Intel Xeon).", "r²SCAN+U single point with independent-particle optics (22 atoms, 160 k-points, 149 bands, k·p interpolation between the k-points, spin-polarised): 2.9 min on 16 vCPUs (Intel Xeon).", "r²SCAN+U single point with independent-particle optics (22 atoms, 160 k-points, 1 k-point for the optics, 38 empty bands, spin-polarised): 3.9 min on 16 vCPUs (Intel Xeon).", "Together these used 2.5 vCPU-hours."]}}